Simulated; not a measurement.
{"formula": "Mg4AuBi", "space_group": "Pmc2_1", "property": "orbital make-up of the electronic states", "method": {"name": "r²SCAN, with Löwdin's projections of the states", "program": "our DFT code", "known_error": "In our tests on 61 crystals, our DFT code and VASP agreed within 0.05 eV on a centre and 1 point on a share nine times in ten, but another choice of orbitals often changes a share by 10 to 60% of itself, and typically moves a centre by 0.1 eV, or by 0.3 for an early metal's d and 0.7 for a metal's p."}, "notes": ["Our DFT code projects the states on free atoms' orbitals, made orthogonal by Löwdin's method, and our own script averages over energy, so counts and shares are approximate.", "A shell's centre is the mean energy of the middle 80% of its filled states, over all its element's atoms, and its marks are the means around their 10% and 90% points. Its count includes its share of the bonds, so a formally empty shell has one too.", "Energies are from the Fermi level, and states are counted down to −12 eV, or −17 for Bi 6s and Bi 6p. A shell may have gaps between its marks, so its centre is a mean and needn't be a level. Weight in a distant band can pull a mark far out, and the centre too.", "Densities of states are of both spins, and are converged to about 5%, except beside narrow peaks and in dips. Those at the Fermi level are averaged over about 0.1 eV, so beside a steep edge they take in its tail.", "These states are calculated without spin–orbit coupling, which would split Au 5d and Bi 6p."], "caution": "Some of these results are doubtful; see the notes after them.", "structure": {"cell": {"a": 4.295, "b": 8.856, "c": 7.098}, "sites": [["Mg", "2a", 0, 0.1252, 0], ["Mg", "2a", 0, 0.3256, 0.4149], ["Mg", "2b", 0.5, 0.2192, 0.7066], ["Mg", "2b", 0.5, 0.4352, 0.0783], ["Au", "2a", 0, 0.3906, 0.7927], ["Bi", "2b", 0.5, 0.1093, 0.3038]], "relaxed_in": "r²SCAN", "starting_structure": "a calculated one, made by putting other elements into a structure from the Materials Project or the Crystallography Open Database and relaxing it with the learned potential PET-OMat"}, "values": {"filled_shells": {"Au 5d": {"electrons_per_atom": 9.8, "centre_eV": -5.39, "lower_mark_eV": -5.7, "upper_mark_eV": -4.8}, "Bi 6s": {"electrons_per_atom": 1.9, "centre_eV": -11.5, "lower_mark_eV": -12.0, "upper_mark_eV": -7.6}, "Bi 6p": {"electrons_per_atom": 4.8, "centre_eV": -3.01, "lower_mark_eV": -5.1, "upper_mark_eV": -1.1}}, "states_at_the_fermi_level_per_eV_per_atom": 0.23, "mean_states_per_eV_per_atom_in_ranges_from_the_fermi_level": {"−1.5 to 0 eV": 0.3, "−0.3 to 0 eV": 0.22, "0 to 0.3 eV": 0.28, "0 to 1.5 eV": 0.34}, "shares_at_the_fermi_level_percent": {"Bi 6p": 15, "Au 5d": 2, "Bi 6s": 1, "the rest": 83}, "states_at_the_fermi_level_per_eV_per_atom_of_its_element": {"Au 5d": 0.024, "Bi 6s": 0.012, "Bi 6p": 0.2}}, "ground_state": {"method": "r²SCAN", "program": "our DFT code", "energy_above_hull_meV_per_atom": 48, "magnetic_order": "none"}, "notes_on_the_results": {"notes": ["Within 1.5 eV of the Fermi level the density of states, per eV and atom and averaged over about 0.1 eV, is highest (0.49) at −1.30 eV. It stays above half of that from −2.98 to −0.83 eV, which reaches beyond those 1.5 eV. Within 1.5 eV of the Fermi level it is lowest (0.16) at −0.60 eV.", "The rest of the states lies in shells that aren't named, such as most elements' outer s, or in no orbital, as between the atoms. At the Fermi level it is so large that the named shells are a poor description. Most metals' empty p shells aren't projected on, so their neighbours' counts and shares take in part of that weight.", "The remaining notes are on the crystal's structure and ground state.", "Another structure of this formula, one from Alexandria in space group P4/mmm, lies 28 meV per atom below the crystal."]}, "run_times": {"this_property": ["Our DFT code, r²SCAN single point with density of states (12 atoms, 160 k-points, 1,200-point k-mesh for the density of states): 53 s on 16 vCPUs (AMD EPYC)."]}}